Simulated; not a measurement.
{"formula": "Cu5SnP", "space_group": "P4/mmm", "property": "electric field gradients and quadrupole couplings", "method": {"name": "r²SCAN", "program": "dft", "known_error": "In our tests on 74 crystals, 83 quadrupole couplings of various elements lay typically 10% from the measured ones, and within 25% four times in five, though small ones can be far off."}, "notes": ["Spin–orbit coupling is left out, which can move the gradients at and beside Sn. In our tests it moved some heavy elements' by next to nothing, and Bi's in Bi₂Se₃ by over half.", "The remaining notes are on the crystal's structure and ground state.", "r²SCAN puts grey tin, the reference for Sn, about 0.1 eV per atom too far below white tin, the metal (against the real difference in Mehl et al., arXiv:2010.07168). So a metal's formation energy can be about 0.1 eV too high for each Sn atom, as our fit to measured intermetallics also finds, with a wide scatter. That changes its energy above the hull only where elemental Sn is a competing phase."], "caution": "Some of these results are doubtful; see the notes after them.", "values": {"sites": null}, "structure": {"cell": {"a": 3.926, "c": 6.275}, "sites": [["Cu", "1a", 0, 0, 0], ["Cu", "4i", 0, 0.5, 0.2944], ["Sn", "1c", 0.5, 0.5, 0], ["P", "1b", 0, 0, 0.5]], "relaxed_in": "r²SCAN", "starting_structure": "a calculated one from the Open Quantum Materials Database"}, "ground_state": {"method": "r²SCAN", "program": "dft", "energy_above_hull_meV_per_atom": 43, "magnetic_order": "none"}, "notes_on_the_results": {"notes": ["The gradients are for atoms at rest. Vzz is the tensor's principal value of largest size, in 10²¹ V/m², and η its asymmetry. C_Q is the size of eQVzz/h, for ⁶³Cu, which has spin 3/2 and Q = −220 mb (Stone, IAEA, INDC(NDS)-0833, 2021). A site's number counts its element's sites in the structure's order. None is given as a value, since a gradient at Cu didn't settle.", "The gradient at Cu1 didn't settle, since its Vzz of about −0.06 changes by 0.19 on a coarser mesh of k-points.", "At Cu2, Vzz = +0.88 along c (towards a neighbouring Cu) and η = 0.69, so ⁶³Cu has C_Q = 4.66 MHz and its NQR line at 2.51 MHz. A coarser mesh of k-points changes it by 7%.", "By Löwdin's projections, Cu2's d orbitals hold 9.76 electrons, and dxy + dx²−y² − (dxz + dyz)/2 − dz² is +0.02, with z along the axis of Vzz. These counts move charge from anions to cations, so they compare only between sites with like neighbours, and to about 0.03 electron. A positive imbalance makes Vzz more positive, but uneven p orbitals, which aren't counted, often outweigh it.", "Vzz at other sites: Sn −10.4, P +5.11.", "At another element's site that isn't called unsure, a coarser mesh of k-points may change the gradient by up to a quarter, or by 0.04 × 10²¹ V/m² where it is small."]}, "run_times": {"this_property": ["r²SCAN single point with electric field gradients (7 atoms, 4,050 k-points): 15 s on 16 vCPUs (AMD EPYC).", "r²SCAN single point with electric field gradients (7 atoms, 1,792 k-points): 23 s on 4 vCPUs (AMD EPYC).", "r²SCAN single point (7 atoms, 968 k-points): 20 s on 4 vCPUs (AMD EPYC).", "Together these used 6.9 vCPU-minutes."]}}